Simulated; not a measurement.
{"formula": "Y3RuO7", "space_group": "C222_1", "property": "piezoelectric response", "method": {"name": "r²SCAN, from the Berry phases and stresses of strained cells, the Born charges and the vibrations at Γ, at 0 K, with those charges from Berry phases, and with the electronic permittivity in HSE06, in its magnetic order", "program": "dft", "known_error": "In our tests of r²SCAN on three crystals like wurtzite, d₃₃ was 2 to 20% from the measured one, and a soft crystal's coefficients, or those whose electrons' and atoms' parts largely cancel, can be much further off; none of those tests was on a magnet."}, "notes": ["Perturbation theory here doesn't take r²SCAN with spin, so the electronic permittivity, on which k² and g rest in part, is HSE06's. In our tests HSE06's electronic permittivity was 5% below the measured one in MnO, and 7 to 25% below PBEsol+U's in four oxides.", "The coefficients are the independent ones of one domain, in Voigt's notation, with x along a and y in the plane of a and b. e is for a held strain, and d for a free crystal.", "The remaining notes are on the crystal's structure and ground state.", "r²SCAN can choose the wrong magnetic order, or give one to a crystal that really has none."], "caution": "The crystal's structure or ground state is in some doubt; see the notes after the results.", "values": {"largest_longitudinal_e_C_per_m2": 0.08, "largest_longitudinal_d_pC_per_N": 0.4, "largest_shear_d_pC_per_N": 2.0, "size_of_hydrostatic_d_pC_per_N": 0.0, "largest_longitudinal_g_mV_m_per_N": 1.9, "largest_thickness_coupling_k2_percent": 0.0, "largest_shear_thickness_coupling_k2_percent": 0.1, "largest_clamped_film_e31f_C_per_m2": 0.2, "largest_harvesting_figure_GPa": 0.1, "e_C_per_m2": {"e14": -0.2, "e25": 0.05, "e36": -0.06}, "d_pC_per_N": {"d14": -2.0, "d25": 0.5, "d36": -0.7}, "elastic_constants_GPa": {"C11": 170, "C12": 79.3, "C13": 113, "C22": 287, "C23": 120, "C33": 320, "C44": 99.4, "C55": 90.2, "C66": 85.2}}, "structure": {"cell": {"a": 7.414, "b": 10.412, "c": 7.361}, "sites": [["Y", "4a", 0.0211, 0, 0], ["Y", "8c", 0.2329, 0.2682, 0.7542], ["Ru", "4a", 0.5002, 0, 0], ["O", "4b", 0, 0.1301, 0.25], ["O", "4b", 0, 0.5664, 0.25], ["O", "4b", 0, 0.8622, 0.25], ["O", "8c", 0.1871, 0.3752, 0.0341], ["O", "8c", 0.2, 0.3773, 0.4739]], "relaxed_in": "r²SCAN", "starting_structure": "a calculated one from the Alexandria database"}, "ground_state": {"method": "r²SCAN", "program": "dft", "energy_above_hull_meV_per_atom": 0, "magnetic_order": "antiferromagnetic"}, "notes_on_the_results": {"notes": ["The longitudinal e is largest in size along (x, y, z) = (0.58, 0.58, 0.58), at −0.08 C/m². Of that, +0.03 comes from the electrons with the atoms held, and −0.11 from the atoms' shifts.", "A plate's most nearly longitudinal thickness vibration has a coupling k² of under 0.1%, however the plate is cut. A shear thickness vibration's k² is up to 0.1%, with the normal along (x, y, z) = (0.66, 0.00, 0.75). Its motion is along (x, y, z) = (0.00, 1.00, 0.00), with an e of 0.13 C/m² in size and a stiffness at zero field of 93.3 GPa. The static permittivity along that normal is 27.6.", "In a film that its substrate holds in the plane, the transverse coefficient e₃₁,f, which is the charge on its faces for a stretch in the plane, is up to 0.20 C/m² in size, with the film's normal along a. With that normal, e₃₁,f is −0.20 C/m² for a stretch along (x, y, z) = (0.00, 0.71, 0.71), against +0.20 for one across that. Of the −0.20, +0.04 comes from the electrons with the atoms held, and −0.24 from the atoms' shifts, to which the vibration at 77 cm⁻¹ (85% Y, by kinetic energy) gives −0.14. The harvesting figure e₃₁,f²/ε is up to 0.1 GPa, with the normal along (x, y, z) = (0.78, 0.50, 0.37), where e₃₁,f is 0.18 C/m² in size and the film's relative permittivity is 31.3.", "In size, the largest longitudinal d is 0.4 pC/N, along (x, y, z) = (0.58, 0.58, 0.58). The largest voltage coefficient g of a plate with electrodes on its faces, which is d over the free crystal's permittivity, both along its normal, is 1.9 mV m/N, along (x, y, z) = (0.49, 0.61, 0.62). The largest shear coefficient of any cut is 2.0 pC/N in size, with the field along a, and the shear in the plane normal to the field. The crystal isn't polar, so an equal pressure on all sides gives no polarisation.", "For comparison, the crystal was relaxed again and calculated wholly in PBEsol, with a U of 3.5 eV on Ru. Its volume there is 1.7% smaller. That gives a largest longitudinal e of 0.09 C/m² and d of 0.5 pC/N. That relaxation, and any run in PBEsol with phonons or Berry phases, count in this record's times, but not in its values.", "The remaining notes are on the crystal's structure and ground state.", "Without a U, the gap in r²SCAN of a compound with moments on an open d shell can be several times too narrow.", "The ground state leaves out spin–orbit coupling, which is strong on Ru, and can change or remove the moments, and with them the order and any gap."]}, "run_times": {"this_property": ["r²SCAN finite-difference Γ-point phonons with their ground state (22 atoms, 72 k-points, spin-polarised): 25 min on 16 vCPUs (AMD EPYC).", "r²SCAN single point with Berry-phase polarisation, 44 runs (22 atoms, 180 k-points, spin-polarised): 2.0 to 4.2 min each on 16 vCPUs (AMD EPYC), summing to 2.2 h.", "HSE06 single point (22 atoms, 36 k-points, spin-polarised): 1.7 min on 16 vCPUs (AMD EPYC).", "HSE06 DFPT permittivity and Born charges with their ground state (22 atoms, 36 k-points, spin-polarised): 46 min on 32 vCPUs (AMD EPYC).", "PBEsol+U single point (22 atoms, 36 k-points, spin-polarised): 19 s on 4 vCPUs (AMD EPYC 9R45).", "PBEsol+U relaxation, 3 runs (22 atoms, spin-polarised): from 11 s (36 k-points, 4 steps) to 18 s (144 k-points, 2 steps) on 16 vCPUs (AMD EPYC), summing to 41 s.", "PBEsol+U single point with band energies, 2 runs (22 atoms, 144 k-points, spin-polarised): 25 s (bands at 74 k-points) and 35 s (bands at 32 k-points) on 16 vCPUs.", "PBEsol+U DFPT Γ-point phonons, permittivity and Born charges with their ground state (22 atoms, 72 k-points, 288-point k-mesh for the field's response in a reduced basis, spin-polarised): 39 min on 16 vCPUs (AMD EPYC).", "PBEsol+U single point with Berry-phase polarisation, 7 runs (22 atoms, 180 k-points, spin-polarised): 1.8 to 4.3 min each on 16 vCPUs (AMD EPYC), summing to 19 min.", "Together these used 84 vCPU-hours."]}}